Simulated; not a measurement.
{"formula": "Fe6Ni5Pd", "space_group": "Cmmm", "property": "plasma frequency and Fermi velocity", "method": {"name": "r²SCAN", "program": "The DFT code and BoltzTraP2 26.3.1", "known_error": "In our tests on 28 metals, its plasma frequencies missed the measured ones by 13% in the median and were mostly too high, most of all in the magnets Fe and FeSn, at 1.7 and 2.6 times the measured."}, "notes": ["BoltzTraP2 interpolated the bands from 1687 irreducible k-points. The sums over the Fermi surface are at 300 K, without spin–orbit coupling. The plasma frequency is Drude's, unscreened. All electrons are taken to have one mean free path λ, which isn't calculated. Correlations that make electrons heavier are left out.", "These are the figures of the magnetic order that is given, and can change much with that order.", "The remaining notes are on the crystal's structure and ground state.", "r²SCAN puts the magnetic metals Cr, Fe and Co too low in energy beside many of their compounds, so one that has been made can seem unstable, most of all where that element is among its competing phases.", "r²SCAN can give a metal moments that are too large, or that the real one lacks, and can choose the wrong order."], "values": {"plasma_frequency_eV": 6.39, "rms_fermi_velocity_1e5_m_per_s": 5.55, "resistivity_times_mean_free_path_1e-16_ohm_m2": 8.38, "lowest_plasma_frequency_eV": 6.14, "highest_plasma_frequency_eV": 6.64, "resistivity_times_mean_free_path_along_best_axis_1e-16_ohm_m2": 7.63, "resistivity_times_mean_free_path_along_worst_axis_1e-16_ohm_m2": 9.91, "spin_polarisation_of_current_percent": 52}, "structure": {"cell": {"a": 3.584, "b": 10.786, "c": 7.192}, "sites": [["Fe", "4k", 0, 0, 0.2396], ["Fe", "8n", 0, 0.3305, 0.2448], ["Ni", "2b", 0.5, 0, 0], ["Ni", "4i", 0, 0.1668, 0], ["Ni", "4j", 0, 0.1708, 0.5], ["Pd", "2c", 0.5, 0, 0.5]], "relaxed_in": "r²SCAN", "starting_structure": "a calculated one from the Alexandria database"}, "ground_state": {"method": "r²SCAN", "program": "dft", "energy_above_hull_meV_per_atom": 15, "magnetic_order": "ferromagnetic"}, "notes_on_the_results": {"notes": ["The plasma frequency is 6.64 eV along b, 6.38 along a and 6.14 along c, with a root mean square of 6.39.", "The resistivity times λ is 7.63 × 10⁻¹⁶ Ω m² along b, 7.94 along a and 9.91 along c, with a harmonic mean of 8.38.", "The mean plasma frequency is 5.56 eV for the majority spin and 3.14 eV for the minority spin, which add in squares. In these sums the two spins have 0.13 and 0.45 states per eV and atom, with root-mean-square velocities of 10.1 and 3.10 × 10⁵ m/s. With one relaxation time, the current's spin polarisation is 52%, in favour of the majority spin."]}, "run_times": {"this_property": ["r²SCAN single point with band energies, 16 runs (12 atoms, 750 k-points, spin-polarised): from 31 s (bands at 102 k-points) to 48 s (bands at 281 k-points) on 16 vCPUs (AMD EPYC), summing to 11 min.", "BoltzTraP2, band interpolation and Boltzmann transport, 4 runs (12 atoms): from 44 s (18 bands, 102 irreducible k-points) to 58 s (19 bands, 1,687 irreducible k-points) on 4 vCPUs (AMD EPYC), summing to 3.3 min.", "Together these used 3.2 vCPU-hours."]}}